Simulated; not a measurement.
{"formula": "RbTlIn2Br4", "space_group": "P2/m", "property": "spin–orbit splittings at the band edges", "method": {"name": "r²SCAN with spin–orbit coupling", "program": "dft", "known_error": "In our tests on 11 semiconductors with no atom heavier than tellurium, r²SCAN's split-off energies were typically 5% under the measured ones (in Carrier and Wei, arXiv:cond-mat/0403409), while its gaps are usually too narrow, and its spin splittings have had only one test against measurement (Sakano et al., arXiv:1205.3005)."}, "notes": ["The bands, and so the gap, were made self-consistent with spin–orbit coupling, with no atom moved.", "The crystal has an inversion, which with time reversal keeps every level twofold, so no band's spins are split.", "Coordinates of k are in the reciprocal axes of the conventional cell.", "The remaining notes are on the crystal's structure and ground state.", "Without spin–orbit coupling, the gap in r²SCAN+rVV10 of a halide of Tl or Pb is typically about 10% too narrow.", "With spin–orbit coupling a gap in r²SCAN+rVV10 is usually too narrow, so it needn't be nearer the real one than the gap without."], "values": {"r²SCAN_gap_without_the_coupling_eV": 2.14, "r²SCAN_gap_with_the_coupling_eV": 1.96, "valence_top_at": "zone-boundary point k = (0.5, 0.5, −0.5)", "conduction_bottom_at": "Γ", "valence_spin_splitting_meV": 0, "valence_spin_splitting_coefficient_α_eV_Å": 0, "conduction_spin_splitting_meV": 0, "conduction_spin_splitting_coefficient_α_eV_Å": 0}, "structure": {"cell": {"a": 8.121, "b": 4.706, "c": 8.143, "beta": 109.53}, "sites": [["Rb", "1a", 0, 0, 0], ["Tl", "1f", 0, 0.5, 0.5], ["In", "1e", 0.5, 0.5, 0], ["In", "1g", 0.5, 0, 0.5], ["Br", "2m", 0.2538, 0, 0.7492], ["Br", "2n", 0.2561, 0.5, 0.2543]], "relaxed_in": "r²SCAN+rVV10", "starting_structure": "a calculated one from the Alexandria database"}, "ground_state": {"method": "r²SCAN+rVV10", "program": "dft", "energy_above_hull_meV_per_atom": 62, "magnetic_order": "none"}, "notes_on_the_results": {"notes": ["Without the coupling, neither edge is a threefold level that lies clear of the other bands, so no split-off energy is given."]}, "run_times": {"this_property": ["r²SCAN single point, 2 runs (8 atoms): 10 s (32 k-points) and 15 s (120 k-points) on 4 vCPUs (Intel Xeon).", "r²SCAN single point with band energies (8 atoms, 32 k-points, bands at 96 k-points): 3 s on 16 vCPUs (AMD EPYC).", "r²SCAN single point with band energies, 2 runs (8 atoms, 32 k-points): 7 s (bands at 11 k-points) and 9 s (bands at 23 k-points) on 4 vCPUs (Intel Xeon).", "r²SCAN+SOC single point with band energies (8 atoms, 32 k-points, with a search for the band edges over many further k-points): 11 s on 16 vCPUs (Intel Xeon).", "Together these used 6.5 vCPU-minutes."]}}